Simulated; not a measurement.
{"formula": "Mn3CuN", "space_group": "Pm-3m", "property": "a calculation that gave no result", "of": {"calculation": "a search for hops in a learned potential", "settings": {"ion": "Cu", "by": "vacancy"}}, "method": {"name": "a search for hops in a learned potential, for the crystal as relaxed in r²SCAN", "program": "UPET 0.3.1, and the DFT code"}, "notes": ["The remaining notes are on the crystal's structure and ground state.", "r²SCAN can give a metal moments that are too large, or that the real one lacks, and can choose the wrong order.", "r²SCAN's large moments on Mn made several metals' volumes over 5% too large in our tests."], "caution": "The crystal's structure or ground state is in some doubt; see the notes after the results.", "structure": {"cell": {"a": 3.936}, "sites": [["Mn", "3c", 0, 0.5, 0.5], ["Cu", "1a", 0, 0, 0], ["N", "1b", 0.5, 0.5, 0.5]], "relaxed_in": "r²SCAN", "starting_structure": "a calculated one from the Materials Project"}, "ground_state": {"method": "r²SCAN", "program": "dft", "energy_above_hull_meV_per_atom": 24, "magnetic_order": "ferromagnetic", "kind_of_order_is_decided_in_this_method": false}, "notes_on_the_results": {"notes": ["No barrier is given for Cu by vacancies, since the lowest path that was found between Cu's own sites needs a hop of 3.94 Å, while Mn's lie 2.78 Å from them, so that a cycle of jumps through those, which isn't tried, may be lower. So DFT had no sound path to calculate. The search ran in the learned potential PET-OMat, in a supercell of 80 atoms that repeats every 11.1 Å, with the crystal's lattice held. The vacancy and its saddles were then relaxed again in a cell of 320 atoms (15.7 Å), whose energies are given. Energies are counted from the vacancy's lowest form. The lowest hop is one of 3.94 Å along ⟨100⟩, with its saddle at 2.40 eV. Of 2 candidate hops, 1 was followed to a saddle. As the potential relaxes them, without DFT, the hops that it followed to a saddle cross the crystal in all three directions at 2.40 eV, which fails a check and may be far off. That figure doesn't count as a value. Every barrier, place, length and energy here, but the perfect crystal's, comes from structures that the learned potential relaxed and DFT didn't. Within one search, any second potential only recalculates the energies, with no atom moved, and its figures aren't given here.", "The remaining notes are on the crystal's structure and ground state.", "Learned potentials relaxed some other structures of this formula and put them higher, and DFT didn't calculate them, so one may still be lower.", "The magnetic order is undecided, since the lowest states are too close to rank with confidence."]}, "run_times": {"this_calculation": ["The learned potential PET-OMat, relaxations and nudged elastic bands for a vacancy's hops, then single points of the smaller cell in MACE-MPA-0 (79 atoms, at least 1 path, minima and saddles relaxed again with 319 atoms): 85 s on 16 vCPUs (AMD EPYC)."]}}